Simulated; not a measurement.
{"formula": "Ba3Mg4Ga4", "space_group": "Immm", "property": "relaxed structure and formation energy", "method": {"name": "r²SCAN", "program": "dft", "known_error": "On alloys and other crystals with few anions or none in our tests, it missed measured formation enthalpies by 0.05 eV per atom and volumes by 1.5% on average. Its competing phases and elements may have used any of our builds. Put on one zero, their energies agreed within 0.13 meV per atom in nine of ten, but about one magnetic run in fifty ended in another state."}, "notes": ["A learned potential took the relaxation's first steps, and DFT finished it. No distortion of lower symmetry was looked for, except any that an order of spins or orbitals brings, so the crystal may be unstable against one.", "The hull is built from a list of measured and predicted phases of these elements, in the same method. Most of those were relaxed by a learned potential and then loosely by DFT, which in a few left the potential's cell as it was.", "The states at the Fermi level are averaged over about 0.1 eV.", "A label such as Ba1 counts that element's sites, in the structure's order.", "The formation energy is relative to bcc Ba, hcp Mg and α-Ga.", "Our list of phases has no other structure of this formula, so none was compared."], "caution": "Some of these results are doubtful; see the notes after them.", "structure": {"cell": {"a": 4.813, "b": 4.806, "c": 28.157}, "sites": [["Ba", "2a", 0, 0, 0], ["Ba", "4j", 0.5, 0, 0.1498], ["Mg", "4i", 0, 0, 0.25], ["Mg", "4j", 0.5, 0, 0.4017], ["Ga", "4i", 0, 0, 0.4549], ["Ga", "4j", 0.5, 0, 0.3037]], "relaxed_in": "r²SCAN", "before_relaxation": {"source": "a calculated one from the Alexandria database", "space_group": "Immm", "cell": {"a": 4.812, "b": 4.84, "c": 28.313}, "sites": [["Ba", "2a", 0, 0, 0], ["Ba", "4j", 0.5, 0, 0.1493], ["Mg", "4i", 0, 0, 0.2497], ["Mg", "4j", 0.5, 0, 0.4024], ["Ga", "4i", 0, 0, 0.4545], ["Ga", "4j", 0.5, 0, 0.3039]]}}, "values": {"formation_energy_eV_per_atom": -0.32, "energy_above_hull_meV_per_atom": 59, "cohesive_energy_eV_per_atom": 2.53, "band_gap_eV": 0.0, "states_at_fermi_level_per_eV_per_atom": 0.58, "unenhanced_sommerfeld_coefficient_mJ_per_K2_per_mol_of_atoms": 1.36, "density_g_per_cm3": 4.02, "volume_Å3_per_atom": 29.6, "magnetic_order": "ferromagnetic", "kind_of_order_is_decided_in_this_method": true, "net_moment_μB_per_formula_unit": 0.41, "dimensions_of_bonding": 3, "is_polar": false, "nearest_neighbours_Å": {"Ga–Ga": 2.54, "Mg–Ga": 2.76, "Ba–Ga": 3.63}, "neighbours": {"Ba1": "8 Ga at 3.63 Å and 4 Mg at 3.67 Å", "Ba2": "6 Ga (4 at 3.64 and 2 at 3.80 Å) and 8 Mg (4 at 3.70 and 4 at 3.71 Å)", "Mg1": "4 Ga at 2.84 Å, 4 Mg at 3.40 Å and 4 Ba at 3.71 Å [distorted cuboctahedron]", "Mg2": "3 Ga (1 at 2.76 and 2 at 2.84 Å) and 6 Ba (2 at 3.67 and 4 at 3.70 Å)", "Ga1": "1 Ga at 2.54 Å, 2 Mg at 2.84 Å and 6 Ba (4 at 3.63 and 2 at 3.80 Å)", "Ga2": "5 Mg (1 at 2.76 and 4 at 2.84 Å) and 4 Ba at 3.64 Å"}, "lowest_mixture_of_other_formulas": [{"formula": "BaMgGa", "space_group": "P4/nmm", "share_of_atoms": 0.545, "formation_energy_eV_per_atom": -0.372, "structure_is_from": "OQMD"}, {"formula": "BaMg2Ga2", "space_group": "I4/mmm", "share_of_atoms": 0.455, "formation_energy_eV_per_atom": -0.389, "structure_is_from": "OQMD"}], "energy_above_that_mixture_meV_per_atom": 59}, "notes_on_the_results": {"notes": ["DFT often gives a metal weak moments that the real one lacks, so this one's may not be real.", "In its magnetic order, a distortion shifts atoms by up to 0.02 Å, which is averaged out in the structure that is given."]}, "run_times": {"relaxation_and_ground_state": ["The learned potential PET-MAD, first guess at the structure, which DFT may not use (11 atoms): 15 s on 4 vCPUs (AMD EPYC).", "r²SCAN single point, 9 runs (11 atoms): from 9 s (96 k-points, light settings) to 32 s (96 k-points, spin-polarised, light settings) on 4 vCPUs (AMD EPYC), summing to 3.0 min.", "r²SCAN single point, 6 runs: from 12 s (11 atoms, 392 k-points) to 3.0 min (22 atoms, 196 k-points, spin-polarised) on 16 vCPUs (AMD EPYC), summing to 5.2 min.", "r²SCAN relaxation, 3 runs (5 steps): from 10 s (11 atoms, 120 k-points) to 3.5 min (22 atoms, 196 k-points, spin-polarised) on 16 vCPUs (AMD EPYC), summing to 4.5 min.", "r²SCAN single point with band energies (22 atoms, 196 k-points, bands at 146 k-points, spin-polarised): 1.8 min on 16 vCPUs (AMD EPYC).", "Together these used 3.3 vCPU-hours."]}}